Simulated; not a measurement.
{"about": "The threshold displacement energy is the least kinetic energy that one atom of a crystal has to be given for a defect to be left behind. It decides which ions and electrons damage the crystal in plasma etching, ion implantation and electron microscopy, and it depends strongly on the direction of the kick.", "case": "O, bonded to 4 Al, in Al2O3 (corundum structure), kicked in one direction (about 3° off [0 0 0 1], 49° from pointing at a bonded neighbour)", "series": ["Displacing O, bonded to 4 Al, in Al2O3 (corundum structure), as the kick's direction (indexed in hexagonal axes) changes", "Displacing an atom X, bonded to 4 A, in crystals A2X3 of the corundum structure, with the kick's direction fixed (about 3° off [0 0 0 1], 49° from pointing at a bonded neighbour), as the crystal changes"], "method": "Born–Oppenheimer molecular dynamics in r²SCAN, in VASP (plane waves to 400 eV, the PAW files Al_GW, O_GW_new, the Γ point alone, no spin, and Gaussian smearing of 0.1 eV), in a cell of 190 atoms at the lattice constants of r²SCAN. One atom of the relaxed crystal is given the kick, and our own velocity Verlet integrator moves the atoms on VASP's forces. Friction on the half of the atoms that lie farthest from the kick stands in for the rest of the crystal. A trajectory ends once every atom is back on a site of its own element, though not necessarily its first one, or once the damage has stopped changing. What is left is then relaxed, and counts as damage if an atom is still out of place and the cell lies over 0.5 eV above the perfect one. The kick is raised in strides of 20%, or more while no atom gets far, and the first stride that leaves damage is halved. Where an atom first went over 1.8 bonds and came back, at under two thirds of the threshold, the kicks 9.5% on either side are tried too.", "limits": "The nuclei are classical and start at rest, with no thermal or zero-point motion, which would blur the threshold. The electrons stay in their lowest state without spin, so excited states and doping play no part. The cell as a whole is neutral, though a vacancy and an interstitial in it can take opposite charges. Damage counts as lasting if it's still there at the end, however small the barrier to its healing, so much of it may not survive at room temperature. A stronger kick doesn't always leave more damage, and a narrow window of damage can be missed between the kicks that were tried, or below them.", "tests_of_the_method": "The cell's size, the friction and the rules for ending a trajectory were tested without DFT, on 180 thresholds in eight classical models of Si, diamond, SiC, GaN, CdTe, quartz and MgO, against longer runs in cells of about 4,000 atoms with no friction, and with the damage relaxed in both. Of the thresholds for any damage, 60% were the same and 86% within 20%, but 8% differed by over a factor of 1.5, and those for a vacancy and an interstitial did about as well. In the same models a search in steps of 9.5% found a lower window of damage in a tenth of the cases, a median 30% lower. The PAW files' errors at short range are from two free atoms' energy in r²SCAN, in VASP at 400 eV, less that with all electrons, in PySCF. Of 24 relaxed vacancy–interstitial pairs that were drawn at random (in Al2O3, AlN, GaAs, Ge, MgO, Si3N4, SiC, SiGe, SiO2), and run for 0.5 ps at about 250 K, 24 lasted. ", "lab_check": "In oxides this method missed its check against measurements. It sets r²SCAN's least threshold for a vacancy and an interstitial, over 10 to 16 directions, against one study's least threshold for each atom, as measured by irradiation with electrons: Al in Al2O3, 16.4 against 18 eV (−9%, Radiation Effects 74, 181 (1983)); O in Al2O3, 21.6 against 76 eV (−72%, Radiation Effects 74, 181 (1983)); O in MgO, 19.7 against 49 eV (−60%, J. Chem. Phys. 90, 807 (1989)). Other measurements for O in Al2O3 run from 40 to 90 eV. The median error is 60%, against a pass mark of 25%. Of the 3 pairs whose measured values differ by a factor of 1.5 or more, 3 are in the right order, against a mark of 80%, and the error in their log ratios is 81% of those ratios' size, against a mark of 50%. That is 3 of the 6 atoms that were planned, and the rest were left out for their cost and their little use in chips. Our damage may be among any element and has to last only a picosecond or less, whereas a measurement is put down to one element, and sees only defects that last far longer. The cause of the miss isn't known. These lowest pairs were each run for 0.5 ps at about 280 K and at 890 K. That of O in Al2O3 healed in one of its two runs, but the next lowest, at 23.7 eV, lasted, as did the other two.", "crystal_in_r²SCAN": {"name": "Al2O3 (corundum structure)", "axes_in_which_directions_are_indexed_Å": {"a": [4.753, 0.0, 0.0], "b": [-2.376, 4.116, 0.0], "c": [0.0, 0.0, 12.973]}, "volume_per_atom_Å³": 8.46, "masses_Da": {"Al": 26.98, "O": 16.0}, "shortest_distance_between_the_supercell's_images_Å": 12.7, "the_struck_atom's_bonds_Å": {"Al": [1.85, 1.85, 1.97, 1.97]}, "the_struck_atom's_Bader_charge": -1.68, "mean_Bader_charges": {"Al": 2.52, "O": -1.68}}, "direction": {"name": "about 3° off [0 0 0 1], 49° from pointing at a bonded neighbour", "unit_vector": [0.026, -0.046, 0.999], "atoms_near_its_line": [{"element": "Al", "ahead_Å": 0.92, "aside_Å": 1.6}, {"element": "Al", "ahead_Å": 1.28, "aside_Å": 1.49}, {"element": "O", "ahead_Å": 2.07, "aside_Å": 1.76}, {"element": "O", "ahead_Å": 2.21, "aside_Å": 1.41}, {"element": "O", "ahead_Å": 2.21, "aside_Å": 1.59}, {"element": "Al", "ahead_Å": 2.96, "aside_Å": 1.73}, {"element": "Al", "ahead_Å": 3.56, "aside_Å": 1.47}, {"element": "O", "ahead_Å": 4.32, "aside_Å": 0.32}]}, "threshold_displacement_energy_in_r²SCAN": {"for_any_lasting_damage": {"eV": 34.2, "between_eV": [32.6, 35.7]}, "for_a_vacancy_and_an_interstitial": {"eV": 34.2, "between_eV": [32.6, 35.7]}, "about": "Each is the middle of the two kicks that it lies between. The second needs an empty site: one that is left over when as many sites as possible are each given an atom of their own, within 0.8 of their shortest bond, or 0.65 for an atom of another element that has a nearer site. The second is usually sought up to three times the first, or 153 eV. The first also counts switched bonds and swapped atoms, if they cost over 0.5 eV. Either counts damage among any of the crystal's elements, and not only the struck one."}, "kicks_tried_in_r²SCAN": [{"kick_eV": 11.9, "outcome": "no damage: the crystal healed", "farthest_move_of_the_struck_atom_Å": 1.3, "most_kinetic_energy_of_another_atom_eV": 1.6, "fs": 57, "steps": 28, "drift_in_energy_as_percent_of_the_kick": 1.7}, {"kick_eV": 14.3, "outcome": "no damage: the crystal healed", "farthest_move_of_the_struck_atom_Å": 1.45, "most_kinetic_energy_of_another_atom_eV": 2.2, "fs": 62, "steps": 32, "drift_in_energy_as_percent_of_the_kick": 1.8}, {"kick_eV": 17.2, "outcome": "no damage: the crystal healed", "farthest_move_of_the_struck_atom_Å": 1.63, "most_kinetic_energy_of_another_atom_eV": 2.9, "fs": 67, "steps": 37, "drift_in_energy_as_percent_of_the_kick": 1.7}, {"kick_eV": 20.6, "outcome": "no damage: the crystal healed", "farthest_move_of_the_struck_atom_Å": 1.84, "most_kinetic_energy_of_another_atom_eV": 3.7, "fs": 72, "steps": 42, "drift_in_energy_as_percent_of_the_kick": 1.6}, {"kick_eV": 24.8, "outcome": "no damage: the crystal healed", "farthest_move_of_the_struck_atom_Å": 2.17, "most_kinetic_energy_of_another_atom_eV": 4.0, "fs": 84, "steps": 48, "drift_in_energy_as_percent_of_the_kick": 1.5}, {"kick_eV": 29.7, "outcome": "no damage: the crystal healed", "farthest_move_of_the_struck_atom_Å": 2.69, "most_kinetic_energy_of_another_atom_eV": 3.4, "fs": 119, "steps": 62, "drift_in_energy_as_percent_of_the_kick": 0.3}, {"kick_eV": 32.6, "outcome": "no damage: the crystal healed as it was relaxed, after 2 O atoms had changed places", "farthest_move_of_the_struck_atom_Å": 3.83, "most_kinetic_energy_of_another_atom_eV": 3.2, "fs": 258, "steps": 104, "drift_in_energy_as_percent_of_the_kick": 0.5}, {"kick_eV": 35.7, "outcome": "damage (empty sites: 1 O; atoms between sites or sharing one: 2 O)", "farthest_move_of_the_struck_atom_Å": 4.33, "most_kinetic_energy_of_another_atom_eV": 4.0, "stored_energy_eV": 11.46, "fs": 258, "steps": 102, "drift_in_energy_as_percent_of_the_kick": 0.3}], "course_of_the_weakest_damaging_kick_in_r²SCAN": {"kick_eV": 35.7, "columns": ["fs", "the struck atom's distance from its site, Å", "its kinetic energy, eV", "the cell's potential energy, eV"], "rows": [[2.74, 0.56, 32.88, 2.82], [3.88, 0.78, 30.33, 5.33], [5.69, 1.12, 25.44, 9.92], [8.42, 1.56, 18.29, 15.59], [12.56, 2.1, 12.59, 17.49], [18.56, 2.76, 7.27, 21.99], [28.11, 3.48, 3.04, 22.38], [41.17, 3.92, 0.81, 25.81], [63.27, 4.32, 0.03, 24.27], [94.27, 4.02, 0.27, 22.37], [141.71, 3.6, 0.46, 20.79], [209.09, 3.71, 0.02, 19.27]], "highest_potential_energy": {"eV": 25.9, "as_percent_of_the_kick": 73, "fs": 44.0, "the_struck_atom's_distance_from_its_site_Å": 4.0}, "most_kinetic_energy_of_another_atom": {"element": "O", "eV": 4.0, "fs": 31.7}, "closest_approaches_Å": {"Al–Al": 2.46, "Al–O": 1.45, "O–O": 1.26}, "error_of_the_PAW_files_for_two_free_atoms_that_close_as_percent_of_the_kick": {"Al–O": 0.2, "O–O": 0.2}}, "what_it_leaves_in_r²SCAN": {"kick_eV": 35.7, "the_struck_atom_ends": "sharing a site of O with an atom of O, 3.9 Å from its start", "empty_sites": [{"element": "O", "from_the_struck_atom's_site_Å": 0.0}], "atoms_out_of_place": 2, "those_atoms": [{"atom": "the struck O (number 4)", "moved_Å": 3.88, "nearest_site": "O", "from_that_site_Å": 0.73, "from_the_nearest_empty_site_or_its_periodic_image_Å": 3.88, "shares_that_site_with_number": 18, "neighbours_Å": [["O", 1.45], ["Al", 1.84], ["Al", 1.92], ["Al", 2.25]]}, {"atom": "another O (number 18)", "moved_Å": 0.74, "nearest_site": "O", "from_that_site_Å": 0.74, "from_the_nearest_empty_site_or_its_periodic_image_Å": 4.84, "shares_that_site_with_number": 4, "neighbours_Å": [["O", 1.45], ["Al", 1.85], ["Al", 1.91], ["Al", 2.26]]}], "atoms_that_took_a_like_atom's_site": 0, "stored_energy_eV": 11.46, "stored_as_percent_of_the_kick": 32}, "energies_by_method": {"about": "Single points in VASP, without spin, on the r²SCAN structures from the kick of 35.7 eV, each less the perfect cell's energy in the same method. They show how far the methods agree on the energies behind the threshold, and aren't thresholds themselves.", "potential_energy_of_its_highest_frame": {"r²SCAN": {"eV": 25.9}, "PBEsol": {"eV": 24.43, "percent_over_r²SCAN": -5.7}, "RPBE": {"eV": 25.25, "percent_over_r²SCAN": -2.5}, "HSE06": {"eV": 25.62, "percent_over_r²SCAN": -1.1}, "with_other_settings": {"r²SCAN on four k-points": {"eV": 25.94, "percent_over_r²SCAN": 0.2}, "r²SCAN at 900 eV, with the PAW files Al_GW, O_h_GW": {"eV": 25.79, "percent_over_r²SCAN": -0.4}}, "the_methods_agree_on_its_sign": true}, "energy_stored_in_the_relaxed_damage": {"r²SCAN": {"eV": 11.46}, "PBEsol": {"eV": 10.61, "percent_over_r²SCAN": -7.4}, "RPBE": {"eV": 10.92, "percent_over_r²SCAN": -4.7}, "HSE06": {"eV": 11.24, "percent_over_r²SCAN": -1.9}, "with_other_settings": {"r²SCAN on four k-points": {"eV": 11.48, "percent_over_r²SCAN": 0.2}, "r²SCAN at 900 eV, with the PAW files Al_GW, O_h_GW": {"eV": 11.44, "percent_over_r²SCAN": -0.2}}, "the_methods_agree_on_its_sign": true}, "spin": "In r²SCAN, a start from parallel moments on the atoms around the damage finds no lower state with spin."}, "projectiles_from_r²SCAN's_threshold_for_any_damage": {"about": "The least energy with which each could hand a free atom of this element 34.2 eV, in one head-on collision. These aren't a real ion's thresholds: it loses energy on its way in and pushes on several atoms at once, but in a compound can hand on more by way of another element's atom.", "ions_eV": {"H": 153.0, "He": 53.4, "B": 35.5, "F": 34.5, "Ar": 41.9, "As": 59.0, "Xe": 88.3}, "electron_keV": 207.0}, "repeats": [{"method": "r²SCAN in a larger cell, of 360 atoms", "about": "Its search began at the main one's two deciding kicks, and has the same steps of 9.5%, so a smaller change may not show. Even two runs of one kick with the same settings can end differently, as tiny differences grow, so a change needn't come from what was altered.", "threshold_for_any_lasting_damage_eV": 34.2, "percent_over_the_main_one": 0, "kicks_that_left_no_damage_eV": [32.6], "kicks_that_left_damage_eV": [35.7]}], "structures": {"about": "Lengths are in Å, positions are Cartesian, and atoms are counted from 0.", "primitive_cell": {"symbols": ["Al", "Al", "Al", "Al", "O", "O", "O", "O", "O", "O"], "cell": [[2.3763, 1.3719, 4.3244], [-2.3763, 1.3719, 4.3244], [0.0, -2.7439, 4.3244]], "positions": [[0.0, 0.0, 8.4078], [0.0, 0.0, 4.5653], [0.0, 0.0, 11.0518], [0.0, 0.0, 1.9213], [-0.9205, -1.3719, 5.4054], [0.9205, 1.3719, 7.5676], [1.6484, -0.1112, 5.4054], [-1.6484, 0.1112, 7.5676], [-0.7279, 1.4831, 5.4054], [0.7279, -1.4831, 7.5676]]}, "struck_atom_of_the_primitive_cell": 4, "supercell_in_primitive_vectors": [[2, -3, 0], [-3, 0, 2], [0, 2, -3]], "struck_atom_of_the_supercell": {"number": 4, "starts_at": [-5.671, -4.116, -3.243]}, "supercell_after_the_kick_of_35.7_eV": {"symbols": ["Al", "Al", "Al", "Al", "O", "O", "O", "O", "O", "O", "Al", "Al", "Al", "Al", "O", "O", "O", "O", "O", "O", "Al", "Al", "Al", "Al", "O", "O", "O", "O", "O", "O", "Al", "Al", "Al", "Al", "O", "O", "O", "O", "O", "O", "Al", "Al", "Al", "Al", "O", "O", "O", "O", "O", "O", "Al", "Al", "Al", "Al", "O", "O", "O", "O", "O", "O", "Al", "Al", "Al", "Al", "O", "O", "O", "O", "O", "O", "Al", "Al", "Al", "Al", "O", "O", "O", "O", "O", "O", "Al", "Al", "Al", "Al", "O", "O", "O", "O", "O", "O", "Al", "Al", "Al", "Al", "O", "O", "O", "O", "O", "O", "Al", "Al", "Al", "Al", "O", "O", "O", "O", "O", "O", "Al", "Al", "Al", "Al", "O", "O", "O", "O", "O", "O", "Al", "Al", "Al", "Al", "O", "O", "O", "O", "O", "O", "Al", "Al", "Al", "Al", "O", "O", "O", "O", "O", "O", "Al", "Al", "Al", "Al", "O", "O", "O", "O", "O", "O", "Al", "Al", "Al", "Al", "O", "O", "O", "O", "O", "O", "Al", "Al", "Al", "Al", "O", "O", "O", "O", "O", "O", "Al", "Al", "Al", "Al", "O", "O", "O", "O", "O", "O", "Al", "Al", "Al", "Al", "O", "O", "O", "O", "O", "O"], "cell": [[11.8813, -1.3719, -4.3244], [-7.1288, -9.6036, -4.3244], [-4.7525, 10.9755, -4.3244]], "positions": [[-4.78, -2.68, -0.3], [-4.8, -2.81, -4.04], [-4.69, -2.74, 2.47], [-4.74, -2.74, -6.71], [-6.01, -3.83, 0.61], [-3.84, -1.35, -1.09], [-3.12, -2.86, -3.23], [-6.42, -2.57, -1.18], [-5.49, -1.26, -3.26], [-4.04, -4.22, -1.05], [-4.76, -5.49, 4.09], [-4.66, -5.58, 0.2], [-4.75, -5.49, 6.73], [-4.81, -5.41, -2.47], [-5.67, -6.88, 1.06], [-3.76, -4.1, 3.34], [-3.01, -5.64, 1.07], [-6.45, -5.4, 3.3], [-5.05, -4.37, 1.55], [-4.02, -6.96, 3.23], [-7.13, 1.38, -0.24], [-7.12, 1.36, -4.09], [-7.13, 1.37, 2.4], [-7.13, 1.37, -6.73], [-8.05, 0.0, -3.25], [-6.2, 2.75, -1.08], [-5.48, 1.26, -3.24], [-8.78, 1.49, -1.08], [-7.85, 2.84, -3.24], [-6.41, -0.09, -1.08], [2.37, -6.86, -0.24], [2.36, -6.86, -4.08], [2.37, -6.86, 2.4], [2.37, -6.86, -6.72], [1.45, -8.24, -3.24], [3.26, -5.47, -1.08], [3.99, -6.98, -3.23], [0.73, -6.75, -1.09], [1.63, -5.38, -3.25], [3.1, -8.35, -1.08], [-0.01, -2.74, -0.23], [-0.02, -2.74, -4.08], [0.01, -2.74, 2.41], [0.0, -2.74, -6.72], [-0.93, -4.11, -3.24], [0.91, -1.37, -1.08], [1.61, -2.83, -3.24], [-1.66, -2.63, -1.07], [-0.74, -1.26, -3.24], [0.71, -4.22, -1.08], [0.01, -5.49, 4.09], [0.0, -5.49, 0.24], [0.0, -5.49, 6.73], [-0.01, -5.49, -2.4], [-0.88, -6.88, 1.07], [0.92, -4.12, 3.24], [1.64, -5.6, 1.08], [-1.62, -5.39, 3.25], [-0.72, -4.0, 1.08], [0.74, -6.97, 3.25], [-2.38, 1.37, -0.24], [-2.38, 1.37, -4.09], [-2.38, 1.37, 2.4], [-2.38, 1.37, -6.73], [-3.29, 0.0, -3.25], [-1.46, 2.74, -1.08], [-0.73, 1.26, -3.24], [-4.02, 1.48, -1.08], [-3.1, 2.85, -3.24], [-1.65, -0.11, -1.08], [-2.36, -1.37, 4.1], [-2.37, -1.37, 0.25], [-2.38, -1.37, 6.74], [-2.38, -1.37, -2.4], [-3.3, -2.73, 1.09], [-1.45, 0.0, 3.25], [-0.73, -1.48, 1.08], [-4.01, -1.25, 3.26], [-3.11, 0.11, 1.08], [-1.63, -2.85, 3.25], [-4.76, 2.74, 4.08], [-4.75, 2.74, 0.24], [-4.75, 2.74, 6.72], [-4.74, 2.74, -2.4], [-5.67, 1.37, 1.08], [-3.84, 4.11, 3.24], [-3.1, 2.64, 1.08], [-6.4, 2.85, 3.24], [-5.48, 4.22, 1.09], [-4.03, 1.26, 3.24], [4.75, -2.75, -0.25], [4.73, -2.73, -4.09], [4.75, -2.75, 2.4], [4.74, -2.73, -6.75], [3.75, -4.06, -3.23], [5.67, -1.38, -1.09], [6.41, -2.86, -3.25], [3.1, -2.63, -1.08], [4.02, -1.25, -3.24], [5.48, -4.24, -1.11], [2.38, 1.37, -0.24], [2.38, 1.38, -4.09], [2.39, 1.39, 2.4], [2.38, 1.37, -6.73], [1.45, 0.01, -3.25], [3.3, 2.74, -1.07], [4.02, 1.27, -3.25], [0.73, 1.48, -1.08], [1.65, 2.85, -3.24], [3.1, -0.11, -1.08], [2.38, -1.37, 4.08], [2.38, -1.37, 0.24], [2.37, -1.36, 6.73], [2.37, -1.36, -2.4], [1.46, -2.74, 1.08], [3.3, 0.0, 3.24], [4.03, -1.49, 1.08], [0.74, -1.26, 3.24], [1.65, 0.11, 1.08], [3.11, -2.85, 3.24], [-0.02, 5.49, -0.26], [0.0, 5.47, -4.07], [-0.01, 5.49, 2.4], [-0.13, 5.51, -6.7], [-0.93, 4.12, -3.23], [0.91, 6.85, -1.08], [1.65, 5.38, -3.24], [-1.66, 5.6, -1.09], [-0.73, 6.96, -3.25], [0.73, 4.01, -1.07], [0.0, 2.74, 4.08], [0.0, 2.74, 0.24], [-0.01, 2.74, 6.73], [0.0, 2.74, -2.4], [-0.92, 1.37, 1.08], [0.92, 4.07, 3.17], [1.65, 2.63, 1.07], [-1.65, 2.86, 3.24], [-0.72, 4.23, 1.07], [0.73, 1.26, 3.24], [0.0, 0.0, 8.41], [0.01, 0.0, 4.56], [-0.01, 0.0, 11.05], [0.01, 0.0, 1.92], [-0.91, -1.37, 5.41], [0.92, 1.37, 7.57], [1.65, -0.11, 5.41], [-1.65, 0.11, 7.57], [-0.73, 1.48, 5.4], [0.72, -1.48, 7.57], [-2.4, 6.87, 4.09], [-2.38, 6.86, 0.23], [-2.42, 6.89, 6.73], [-2.38, 6.86, -2.41], [-3.29, 5.49, 1.08], [-1.48, 8.24, 3.24], [-0.73, 6.74, 1.06], [-4.03, 6.97, 3.24], [-3.11, 8.34, 1.08], [-1.65, 5.38, 3.25], [7.13, -1.4, 4.08], [7.13, -1.37, 0.24], [7.12, -1.36, 6.71], [7.13, -1.37, -2.41], [6.21, -2.76, 1.07], [8.04, -0.01, 3.24], [8.78, -1.48, 1.09], [5.48, -1.27, 3.24], [6.4, 0.1, 1.08], [7.86, -2.87, 3.24], [4.75, 5.49, -0.23], [4.77, 5.48, -4.06], [4.74, 5.48, 2.41], [4.77, 5.48, -6.72], [3.84, 4.11, -3.22], [5.67, 6.86, -1.07], [6.41, 5.38, -3.23], [3.1, 5.59, -1.07], [4.04, 6.97, -3.22], [5.48, 4.0, -1.07], [4.8, 2.72, 4.08], [4.75, 2.74, 0.25], [4.77, 2.74, 6.72], [4.76, 2.74, -2.4], [3.84, 1.37, 1.08], [5.68, 4.11, 3.24], [6.39, 2.63, 1.08], [3.14, 2.84, 3.24], [4.02, 4.23, 1.09], [5.49, 1.25, 3.24]]}}, "run_times": ["r²SCAN relaxation of the crystal's own cell in VASP (10 atoms): 78 s on 16 vCPUs (AMD EPYC).", "r²SCAN relaxation in VASP, 2 runs (190 to 360 atoms): 475 to 2,010 s each on 32 vCPUs (AMD EPYC).", "a leg of a r²SCAN trajectory in VASP, 23 runs (190 to 360 atoms): 175 to 7,842 s each on 32 vCPUs (AMD EPYC, Intel Xeon).", "r²SCAN relaxation after a trajectory, in VASP, 4 runs (190 to 360 atoms): 489 to 4,482 s each on 32 vCPUs (AMD EPYC, Intel Xeon).", "single points in VASP (r²SCAN, PBEsol, RPBE), 3 runs (190 atoms): 118 to 251 s each on 32 vCPUs (AMD EPYC, Intel Xeon).", "single point in VASP (r²SCAN), 7 runs (190 atoms): 162 to 545 s each on 32 vCPUs (AMD EPYC).", "single points in VASP (r²SCAN, HSE06), 3 runs (190 atoms): 622 to 1,120 s each on 32 vCPUs (AMD EPYC).", "r²SCAN single point in VASP, with Bader's charges by critic2 (190 atoms): 174 s on 32 vCPUs (AMD EPYC)."]}